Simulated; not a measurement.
{"formula": "Ba3Sr5Mo8O24", "space_group": "P222", "property": "relaxed structure and formation energy", "method": {"name": "r²SCAN+U (U = 2.7 eV on Mo)", "program": "our DFT code", "known_error": "On oxides and halides with a U in our tests, it missed measured formation enthalpies by 0.03 eV per atom and volumes by 1% on average. Its competing phases and elements may have used any of our builds. Put on one zero, their energies agreed within 0.13 meV per atom in nine of ten, but about one magnetic run in fifty ended in another state."}, "notes": ["A learned potential took the relaxation's first steps, and DFT finished it. No distortion of lower symmetry was looked for, except any that an order of spins or orbitals brings, so the crystal may be unstable against one.", "The hull is built from a list of measured and predicted phases of these elements, in the same method. Most of those were relaxed by a learned potential and then loosely by DFT, which in a few left the potential's cell as it was.", "The energies of the metals with a U, and of O₂, F₂ and Cl₂, each have a shift that is fitted to measured formation enthalpies.", "A label such as Ba1 counts that element's sites, in the structure's order.", "The formation energy is relative to bcc Ba, fcc Sr (ferromagnetic in r²SCAN, unlike the real metal; the moments lower that metal by about 8 meV per Sr atom), Mo's fitted energy and O₂'s fitted energy.", "In r²SCAN+U, our DFT code puts Mo₂O₃, of which our lists have no measured sample, 0.2 eV per Mo below a mixture of Mo and MoO₂, with the metal at its fitted energy. VASP, whose U acts on other orbitals, puts it 0.1 eV above. So the energy of a reaction in which trivalent Mo changes its valence is unsure by a few tenths of an eV per Mo, which can bear on the energy above the hull. The U also works against Mo–Mo bonds, and removes the pairs of MoO₂'s measured structure.", "The gap in r²SCAN+U may be too narrow, but a U on Mo or W can also open a gap in a crystal that is really a metal.", "r²SCAN+U can choose the wrong magnetic order, or give one to a crystal that really has none.", "With a U, an order of the d orbitals can distort a crystal far more than it really does."], "caution": "Some of these results are doubtful; see the notes after them.", "structure": {"cell": {"a": 7.925, "b": 8.153, "c": 8.157}, "sites": [["Ba", "1a", 0, 0, 0], ["Ba", "1b", 0.5, 0, 0], ["Ba", "1c", 0, 0.5, 0], ["Sr", "1d", 0, 0, 0.5], ["Sr", "1e", 0.5, 0.5, 0], ["Sr", "1f", 0.5, 0, 0.5], ["Sr", "1g", 0, 0.5, 0.5], ["Sr", "1h", 0.5, 0.5, 0.5], ["Mo", "4u", 0.251, 0.2513, 0.2529], ["Mo", "4u", 0.2507, 0.2512, 0.747], ["O", "4u", 0.0003, 0.2632, 0.7501], ["O", "4u", 0.2382, 0.0045, 0.7313], ["O", "4u", 0.2433, 0.2653, 0.496], ["O", "4u", 0.2577, 0.2449, 0.0052], ["O", "4u", 0.2686, 0.4953, 0.7575], ["O", "4u", 0.4998, 0.2376, 0.2622]], "relaxed_in": "r²SCAN+U (U = 2.7 eV on Mo)", "before_relaxation": {"source": "a guess, made by putting other elements into another crystal's structure, and relaxing or resizing it with learned potentials", "space_group": "P4/mmm", "cell": {"a": 7.995, "c": 7.992}, "sites": [["Ba", "1a", 0, 0, 0], ["Ba", "2f", 0, 0.5, 0], ["Sr", "1b", 0, 0, 0.5], ["Sr", "1c", 0.5, 0.5, 0], ["Sr", "1d", 0.5, 0.5, 0.5], ["Sr", "2e", 0, 0.5, 0.5], ["Mo", "8r", 0.2509, 0.2509, 0.2526], ["O", "4j", 0.2531, 0.2531, 0], ["O", "4k", 0.2507, 0.2507, 0.5], ["O", "8s", 0.2507, 0, 0.2565], ["O", "8t", 0.2527, 0.5, 0.2544]]}}, "values": {"formation_energy_eV_per_atom": -2.632, "energy_above_hull_meV_per_atom": 7, "band_gap_eV": 0.88, "density_g_per_cm3": 6.31, "volume_Å3_per_atom": 13.18, "magnetic_order": "antiferromagnetic", "kind_of_order_is_decided_in_this_method": true, "net_moment_μB_per_formula_unit": 0.0, "dimensions_of_bonding": 3, "is_polar": false, "nearest_neighbours_Å": {"Mo–O": 1.98, "Sr–O": 2.67, "Ba–O": 2.77}, "neighbours": {"Ba1 and Ba2": "12 O at 2.77 to 3.02 Å [BaO₁₂ cuboctahedron]", "Ba3": "12 O (4 at 2.81, 4 at 2.91 and 4 at 2.92 Å) [BaO₁₂ cuboctahedron]", "Sr1, Sr2, Sr3 and Sr4": "12 O at 2.67 to 3.03 Å [SrO₁₂ cuboctahedron]", "Sr5": "12 O (8 at 2.79 and 4 at 2.89 Å) [SrO₁₂ cuboctahedron]", "Mo1 and Mo2": "6 O at 1.98 to 2.11 Å [MoO₆ octahedron]", "O1 and O2": "2 Mo at 1.99 to 2.09 Å (171 to 174° apart), 2 Ba at 2.81 to 3.02 Å and 2 Sr at 2.67 to 2.96 Å", "O3": "2 Mo at 1.99 and 2.05 Å (173° apart) and 4 Sr at 2.72 to 2.97 Å", "O4": "2 Mo at 2.02 and 2.11 Å (176° apart), 3 Ba (1 at 2.77, 1 at 2.86 and 1 at 2.92 Å) and 1 Sr at 2.83 Å", "O5 and O6": "2 Mo at 1.98 to 2.07 Å (171 to 172° apart), 3 Sr at 2.70 to 3.03 Å and 1 Ba at 2.89 to 2.91 Å"}, "shortest_distances_of_other_pairs_Å": {"Sr–Mo": 3.47, "Ba–Mo": 3.51, "Mo–Mo": 3.95, "Ba–Ba": 3.96, "Ba–Sr": 3.96, "Sr–Sr": 3.96}, "lowest_mixture_of_other_formulas": [{"formula": "SrMoO3", "space_group": "P-1", "share_of_atoms": 0.625, "formation_energy_eV_per_atom": -2.637, "structure_is_from": "the Materials Project"}, {"formula": "BaMoO3", "space_group": "P4/mmm", "share_of_atoms": 0.375, "formation_energy_eV_per_atom": -2.641, "structure_is_by_analogy": true}], "energy_above_that_mixture_meV_per_atom": 7}, "notes_on_the_results": {"notes": ["The crystal's structure is within 0.1 Å of space group Pmmm.", "The crystal's relaxation began in space group P4/mmm with 40 atoms in the primitive cell, and didn't keep that symmetry.", "Through its 12 O, Ba1 shares faces with 4 Ba, 2 Sr and 8 Mo, and corners with 12 Sr. Through their 12 O, Ba2 and Ba3 each share faces with 2 Ba, 4 Sr and 8 Mo, and corners with 4 Ba and 8 Sr. Through its 12 O, each Sr shares faces with 0 to 4 Ba, 2 to 6 Sr and 8 Mo, and corners with 4 to 8 Ba and 4 to 8 Sr. Through its 6 O, each Mo shares faces with 3 Ba and 5 Sr, and corners with 6 Mo (Mo–O–Mo 171 to 176°).", "No other structure of this formula was found to lie lower.", "Occupations of the d shells' natural orbitals, out of 1 for each spin, with U = 2.7 eV on Mo: Mo1, majority 0.97, 0.92, 0.38, 0.36, 0.32 and minority 0.32, 0.30, 0.26, 0.22, 0.19; Mo2, majority 0.97, 0.92, 0.38, 0.35, 0.32 and minority 0.32, 0.30, 0.26, 0.22, 0.19.", "The electrons with a U may settle in several states, and this is the lowest that a search found in this cell. The orbitals with a U have less symmetry than the starting structure, and the atoms were free to follow.", "Whether the band gap is direct is left open, since the calculated cell is nearly 4 copies of a smaller one, whose bands it folds together."]}, "run_times": {"relaxation_and_ground_state": ["The learned potential PET-MAD, first guess at the structure, which DFT may not use (40 atoms): 16 s on 4 vCPUs (AMD EPYC).", "Our DFT code, r²SCAN+U single point, 136 runs (spin-polarised): from 16 s (40 atoms, 3×3×3 k-mesh) to 4.2 min (40 atoms, 36 k-points, light settings) on 16 vCPUs, summing to 2.0 h.", "Our DFT code, r²SCAN+U single point (40 atoms, 36 k-points, light settings): 42 s on 4 vCPUs (Intel Xeon).", "Our DFT code, r²SCAN+U search for the lowest filling of the orbitals, 3 runs (40 atoms, spin-polarised, light settings): from 2.2 min to 38 min (both of those: 8 k-points) on 4 vCPUs, summing to 60 min.", "Our DFT code, r²SCAN+U search for the lowest filling of the orbitals (40 atoms, 8 k-points, spin-polarised, light settings): 8.0 min on 16 vCPUs (AMD EPYC).", "Our DFT code, r²SCAN+U relaxation, 14 runs (spin-polarised): from 28 s (40 atoms, 36 k-points, 2 steps) to 5.5 min (80 atoms, 18 k-points, 9 steps) on 16 vCPUs, summing to 35 min.", "Our DFT code, r²SCAN+U single point (40 atoms, 3×3×3 k-mesh, light settings): 52 s on 4 vCPUs (AMD EPYC).", "Our DFT code, r²SCAN+U single point, 12 runs (spin-polarised, light settings): from 54 s (40 atoms, 36 k-points) to 7.0 min (40 atoms, 3×3×3 k-mesh) on 16 vCPUs, summing to 29 min.", "Our DFT code, r²SCAN+U single point with band energies, 2 runs (40 atoms, 96 k-points, spin-polarised): 2.4 min (bands at 10 k-points) and 2.5 min (bands at 96 k-points) on 16 vCPUs.", "Together these used 57 vCPU-hours."]}}